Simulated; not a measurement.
{"formula": "Nb3NiN", "space_group": "Cmcm", "property": "relaxed structure and formation energy", "method": {"name": "r²SCAN", "program": "dft", "known_error": "On magnetic metals in our tests, it missed measured formation enthalpies by 0.08 eV per atom and volumes by 2% on average. Its competing phases and elements may have used any of our builds. Put on one zero, their energies agreed within 0.13 meV per atom in nine of ten, but about one magnetic run in fifty ended in another state."}, "notes": ["A learned potential took the relaxation's first steps, and DFT finished it. No distortion of lower symmetry was looked for, except any that an order of spins or orbitals brings, so the crystal may be unstable against one.", "The hull is built from a list of measured and predicted phases of these elements, in the same method. Most of those were relaxed by a learned potential and then loosely by DFT, which in a few left the potential's cell as it was.", "In our tests the cohesive energies of 22 transition metals missed by 0.4 eV per atom on average, and a compound carries its elements' errors in proportion.", "The states at the Fermi level are averaged over about 0.1 eV.", "A label such as Nb1 counts that element's sites, in the structure's order.", "The formation energy is relative to bcc Nb, ferromagnetic fcc Ni and N₂ molecules.", "Our list of phases has no other structure of this formula, so none was compared."], "caution": "Some of these results are doubtful; see the notes after them.", "structure": {"cell": {"a": 3.212, "b": 10.383, "c": 8.296}, "sites": [["Nb", "4c", 0, 0.0576, 0.25], ["Nb", "8f", 0, 0.3653, 0.0542], ["Ni", "4c", 0, 0.7475, 0.25], ["N", "4a", 0, 0, 0]], "relaxed_in": "r²SCAN", "before_relaxation": {"source": "a calculated one from the Alexandria database", "space_group": "Cmcm", "cell": {"a": 3.221, "b": 10.476, "c": 8.382}, "sites": [["Nb", "4c", 0, 0.0542, 0.25], ["Nb", "8f", 0, 0.3651, 0.0536], ["Ni", "4c", 0, 0.7467, 0.25], ["N", "4a", 0, 0, 0]]}}, "values": {"formation_energy_eV_per_atom": -0.674, "energy_above_hull_meV_per_atom": 93, "cohesive_energy_eV_per_atom": 6.42, "band_gap_eV": 0.0, "states_at_fermi_level_per_eV_per_atom": 1.06, "unenhanced_sommerfeld_coefficient_mJ_per_K2_per_mol_of_atoms": 2.5, "density_g_per_cm3": 8.44, "volume_Å3_per_atom": 13.83, "magnetic_order": "ferromagnetic", "kind_of_order_is_decided_in_this_method": false, "net_moment_μB_per_formula_unit": 0.33, "dimensions_of_bonding": 3, "is_polar": false, "nearest_neighbours_Å": {"Nb–N": 2.16, "Nb–Ni": 2.54}, "neighbours": {"Nb1": "2 N at 2.16 Å (148° apart), 2 Ni at 2.54 Å and 10 Nb (4 at 3.03, 4 at 3.10 and 2 at 3.21 Å)", "Nb2": "2 N at 2.18 Å (95° apart), 3 Ni (2 at 2.59 and 1 at 2.78 Å) and 10 Nb at 2.94 to 3.25 Å", "Ni": "8 Nb (2 at 2.54, 4 at 2.59 and 2 at 2.78 Å)", "N": "6 Nb (2 at 2.16 and 4 at 2.18 Å) [NNb₆ octahedron, angles 85 to 95°]"}, "shortest_distances_of_other_pairs_Å": {"Ni–Ni": 3.21}, "lowest_mixture_of_other_formulas": [{"formula": "Nb4Ni2N", "space_group": "Fd-3m", "share_of_atoms": 0.7, "formation_energy_eV_per_atom": -0.645, "structure_is_by_analogy": true}, {"formula": "Nb2N", "space_group": "P-31m", "share_of_atoms": 0.3, "formation_energy_eV_per_atom": -1.052, "structure_is_from": "the Materials Project"}], "energy_above_that_mixture_meV_per_atom": 93}, "notes_on_the_results": {"notes": ["The magnetic order is undecided, since the lowest states are too close to rank with confidence. DFT often gives a metal weak moments that the real one lacks, so this one's may not be real."]}, "run_times": {"relaxation_and_ground_state": ["The learned potential PET-OMat, first guess at the structure, which DFT may not use (10 atoms): 5 s on 4 vCPUs (AMD EPYC).", "r²SCAN single point, 10 runs (10 atoms): from 10 s (288 k-points, light settings) to 28 s (288 k-points, spin-polarised, light settings) on 4 vCPUs (Intel Xeon), summing to 3.2 min.", "r²SCAN single point, 2 runs (10 atoms, spin-polarised): 12 s (600 k-points) and 20 s (288 k-points, light settings) on 16 vCPUs (Intel Xeon).", "r²SCAN relaxation, 4 runs (10 atoms): from 22 s (600 k-points, 5 steps) to 60 s (288 k-points, spin-polarised, 7 steps) on 16 vCPUs (Intel Xeon), summing to 2.3 min.", "r²SCAN single point with band energies (10 atoms, 600 k-points, bands at 286 k-points, spin-polarised): 59 s on 16 vCPUs (Intel Xeon).", "Together these used 75 vCPU-minutes."]}}